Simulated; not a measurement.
{"formula": "Nb4AuZnC2", "space_group": "P-6m2", "property": "electric field gradients and quadrupole couplings", "method": {"name": "r²SCAN", "program": "dft", "known_error": "These runs use's own PAW data, which differ from the ground state's."}, "notes": ["The gradients are for atoms at rest. Vzz is the tensor's principal value of largest size. A coupling is the size of eQVzz/h, for the isotope's tabulated quadrupole moment Q (Stone, IAEA, INDC(NDS)-0833, 2021). A site's number counts its element's sites in the structure's order.", "Spin–orbit coupling is left out, which can move the gradients at and beside Au. In our tests it moved some heavy elements' by next to nothing, and Bi's in Bi₂Se₃ by over half.", "At Nb1, Nb2, Zn and C, a coarser mesh of k-points may change the gradient by up to a quarter, or by 0.04 × 10²¹ V/m² where it is small."], "structure": {"cell": {"a": 3.151, "c": 13.733}, "sites": [["Nb", "2g", 0, 0, 0.3395], ["Nb", "2h", "1/3", "2/3", 0.1654], ["Au", "1a", 0, 0, 0], ["Zn", "1d", "1/3", "2/3", 0.5], ["C", "2i", "2/3", "1/3", 0.253]], "relaxed_in": "r²SCAN", "starting_structure": "a calculated one from the Open Quantum Materials Database"}, "values": {"sites": {"Nb1": {"Vzz_1e21_V_per_m2": 3.73, "asymmetry": 0.0, "isotope": "93Nb", "quadrupole_coupling_size_MHz": 28.9, "highest_NQR_line_MHz": 4.81}, "Nb2": {"Vzz_1e21_V_per_m2": 3.39, "asymmetry": 0.0, "isotope": "93Nb", "quadrupole_coupling_size_MHz": 26.2, "highest_NQR_line_MHz": 4.37}, "Au": {"Vzz_1e21_V_per_m2": -38.0, "asymmetry": 0.0, "Vzz_axis": "along c", "isotope": "197Au", "quadrupole_coupling_size_MHz": 503, "highest_NQR_line_MHz": 251}, "Zn": {"Vzz_1e21_V_per_m2": -8.7, "asymmetry": 0.0, "isotope": "67Zn", "quadrupole_coupling_size_MHz": 25.7, "highest_NQR_line_MHz": 7.7}, "C": {"Vzz_1e21_V_per_m2": 0.05, "asymmetry": 0.0}}}, "ground_state": {"method": "r²SCAN", "program": "dft", "energy_above_hull_meV_per_atom": 52, "magnetic_order": "none"}, "notes_on_the_results": {"notes": ["By Löwdin's projections in the DFT code, Au's d orbitals hold 9.56 electrons, and dxy + dx²−y² − (dxz + dyz)/2 − dz² is +0.09, with z along the axis of Vzz. These counts move charge from anions to cations, so they compare only between sites with like neighbours, and to about 0.03 electron. A positive imbalance makes Vzz more positive, but uneven p orbitals, which aren't counted, often outweigh it.", "The gradient at Au is less sure than the known error says. Those of linear gold(I) were 11 to 38% too small, and those of square-planar gold(III) up to 1.9 mm/s off, most of all where the measured one is near zero."]}, "run_times": {"this_property": ["r²SCAN single point with electric field gradients (8 atoms, 4,056 k-points): 1.9 min on 4 vCPUs (Intel Xeon).", "r²SCAN single point with electric field gradients on a coarser k-mesh as a check (8 atoms, 2,000 k-points): 19 s on 4 vCPUs (Intel Xeon).", "r²SCAN single point (8 atoms, 1,024 k-points): 23 s on 4 vCPUs (AMD EPYC).", "Together these used 10 vCPU-minutes."]}}